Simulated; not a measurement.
{"formula": "Pt(NO3)2", "space_group": "P2_1/c", "property": "electric field gradients and quadrupole couplings", "method": {"name": "r²SCAN+rVV10", "program": "dft", "known_error": "In our tests on 74 crystals, 83 quadrupole couplings of various elements lay typically 10% from the measured ones, and within 25% four times in five, though small ones can be far off."}, "notes": ["The gradients are for atoms at rest. Vzz is the tensor's principal value of largest size. A coupling is the size of eQVzz/h, for the isotope's tabulated quadrupole moment Q (Stone, IAEA, INDC(NDS)-0833, 2021). A site's number counts its element's sites in the structure's order.", "Spin–orbit coupling is left out, which can move the gradients at and beside Pt. In our tests it moved some heavy elements' by next to nothing, and Bi's in Bi₂Se₃ by over half.", "The remaining notes are on the crystal's structure and ground state.", "In our tests on compounds of Rh, Ir, Pd, Pt or Au with oxygen or a halogen, the gap in r²SCAN+rVV10 was typically 30 to 50% narrower than HSE06's, which may itself be too wide.", "With spin–orbit coupling a gap in r²SCAN+rVV10 is usually too narrow, so it needn't be nearer the real one than the gap without."], "caution": "Some of these results are doubtful; see the notes after them.", "structure": {"cell": {"a": 4.717, "b": 5.834, "c": 8.16, "beta": 107.43}, "sites": [["Pt", "2a", 0, 0, 0], ["N", "4e", 0.2938, 0.183, 0.3277], ["O", "4e", 0.038, 0.1906, 0.2107], ["O", "4e", 0.3242, 0.1911, 0.9606], ["O", "4e", 0.4989, 0.0682, 0.3169]], "relaxed_in": "r²SCAN+rVV10", "starting_structure": "a guess, made by putting other elements into another crystal's structure, and relaxing or resizing it with learned potentials"}, "values": {"sites": {"Pt": {"Vzz_1e21_V_per_m2": null}, "N": {"Vzz_1e21_V_per_m2": -2.11, "asymmetry": 0.88, "Vzz_axis": "at 87° to its shortest bond (to O)", "isotope": "14N", "quadrupole_coupling_size_MHz": 1.04, "highest_NQR_line_MHz": 1.01}, "O1": {"Vzz_1e21_V_per_m2": 21.6, "asymmetry": 0.02, "isotope": "17O", "quadrupole_coupling_size_MHz": 13.4, "highest_NQR_line_MHz": 4.01}, "O2": {"Vzz_1e21_V_per_m2": 21.8, "asymmetry": 0.09, "isotope": "17O", "quadrupole_coupling_size_MHz": 13.5, "highest_NQR_line_MHz": 4.05}, "O3": {"Vzz_1e21_V_per_m2": -20.7, "asymmetry": 0.85, "isotope": "17O", "quadrupole_coupling_size_MHz": 12.8, "highest_NQR_line_MHz": 3.47}}}, "ground_state": {"method": "r²SCAN+rVV10", "program": "dft", "energy_above_hull_meV_per_atom": 80, "magnetic_order": "none"}, "notes_on_the_results": {"notes": ["In 10²¹ V/m², Vzz comes out as −22.0 (asymmetry 0.09) at Pt. That isn't given as a value, since it's what is left of large parts that cancel, on which our codes have disagreed.", "By Löwdin's projections, N's p orbital along the axis of Vzz holds 1.17 electrons, and the two across it 0.97 each on average. These counts move charge from anions to cations, so they compare only between sites with like neighbours, and to about 0.03 electron. In our tests an imbalance of under 0.2 electron followed the gradient poorly.", "Where the asymmetry is near 1, Vzz's sign and axis say little.", "The remaining notes are on the crystal's structure and ground state.", "Learned potentials relaxed some other structures of this formula and put them higher, and DFT didn't calculate them, so one may still be lower."]}, "run_times": {"this_property": ["r²SCAN+rVV10 single point with electric field gradients (18 atoms, 200 k-points): 9 s on 16 vCPUs (AMD EPYC).", "r²SCAN+rVV10 single point (18 atoms, 200 k-points): 12 s on 16 vCPUs (AMD EPYC).", "Together these used 5.6 vCPU-minutes."]}}